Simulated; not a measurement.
{"formula": "Fe4NiPt4", "space_group": "I4/mmm", "property": "orbital make-up of the electronic states", "method": {"name": "r²SCAN, with Löwdin's projections of the states", "program": "our DFT code", "known_error": "In our tests on 61 crystals, our DFT code and VASP agreed within 0.05 eV on a centre and 1 point on a share nine times in ten, but another choice of orbitals often changes a share by 10 to 60% of itself, and typically moves a centre by 0.1 eV, or by 0.3 for an early metal's d and 0.7 for a metal's p."}, "notes": ["Our DFT code projects the states on free atoms' orbitals, made orthogonal by Löwdin's method, and our own script averages over energy, so counts and shares are approximate.", "A shell's centre is the mean energy of the middle 80% of its filled states, over all its element's atoms, and its marks are the means around their 10% and 90% points. Its count includes its share of the bonds, so a formally empty shell has one too.", "Energies are from the Fermi level, and states are counted down to −12 eV. A shell may have gaps between its marks, so its centre is a mean and needn't be a level. Weight in a distant band can pull a mark far out, and the centre too.", "Densities of states are of both spins, and are converged to about 5%, except beside narrow peaks and in dips. Those at the Fermi level are averaged over about 0.1 eV, so beside a steep edge they take in its tail.", "The rest of the states lies in shells that aren't named, such as most elements' outer s, or in no orbital, as between the atoms. Most metals' empty p shells aren't projected on, so their neighbours' counts and shares take in part of that weight.", "These states are calculated without spin–orbit coupling, which would split Pt 5d.", "The remaining notes are on the crystal's structure and ground state.", "r²SCAN puts the magnetic metals Cr, Fe and Co too low in energy beside many of their compounds, so one that has been made can seem unstable, most of all where that element is among its competing phases.", "r²SCAN can give a metal moments that are too large, or that the real one lacks, and can choose the wrong order."], "values": {"filled_shells": {"Fe 3d": {"electrons_per_atom": 6.6, "centre_eV": -3.42, "lower_mark_eV": -5.6, "upper_mark_eV": -1.1}, "Ni 3d": {"electrons_per_atom": 8.8, "centre_eV": -2.17, "lower_mark_eV": -4.5, "upper_mark_eV": -1.0}, "Pt 5d": {"electrons_per_atom": 9.0, "centre_eV": -3.9, "lower_mark_eV": -6.2, "upper_mark_eV": -1.3}}, "states_at_the_fermi_level_per_eV_per_atom": 0.78, "mean_states_per_eV_per_atom_in_ranges_from_the_fermi_level": {"−1.5 to 0 eV": 0.93, "−0.3 to 0 eV": 0.63, "0 to 0.3 eV": 0.81, "0 to 1.5 eV": 0.89}, "shares_at_the_fermi_level_percent": {"Fe 3d": 56, "Pt 5d": 24, "Ni 3d": 8, "the rest": 13}, "states_at_the_fermi_level_per_eV_per_atom_of_its_element": {"Fe 3d": 0.97, "Ni 3d": 0.54, "Pt 5d": 0.41}}, "structure": {"cell": {"a": 8.205, "c": 3.642}, "sites": [["Fe", "8i", 0.3325, 0, 0], ["Ni", "2a", 0, 0, 0], ["Pt", "8h", 0.3359, 0.3359, 0]], "relaxed_in": "r²SCAN", "starting_structure": "a calculated one from the Alexandria database"}, "ground_state": {"method": "r²SCAN", "program": "our DFT code", "energy_above_hull_meV_per_atom": 88, "magnetic_order": "ferromagnetic"}, "notes_on_the_results": {"notes": ["Within 1.5 eV of the Fermi level the density of states, per eV and atom and averaged over about 0.1 eV, is highest (1.79) at −1.45 eV. Within 1.5 eV of the Fermi level it is lowest (0.50) at −0.60 eV."]}, "run_times": {"this_property": ["Our DFT code, r²SCAN single point with density of states (9 atoms, 11×11×11 k-mesh, 20×20×20 k-mesh for the density of states, spin-polarised): 3.0 min on 16 vCPUs (Intel Xeon)."]}}